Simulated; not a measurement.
{"formula": "Ag3BiS3", "space_group": "R3c", "property": "band gap", "method": {"name": "HSE06, without phonons or spin–orbit coupling, but for the values that name the coupling", "program": "dft", "known_error": "In our tests on 56 compounds of Tl, Pb or Bi, HSE06 without spin–orbit coupling missed the measured gap by 0.5 eV on average, and was usually too wide."}, "notes": ["HSE06's band edges were sought on its k-mesh, at points where the ground state's bands lie at or near their edges, and where its own levels pointed to a narrower gap. So a place that symmetry doesn't fix is usually taken from those bands, and is only rough.", "The change that spin–orbit coupling makes to the gap is from HSE06 made self-consistent with it.", "In our tests on 16 gaps under 4 eV, HSE06 with the coupling was 0.2 eV narrower than measured on average, and it can be 1 eV narrower in an ionic crystal.", "Coordinates of k are in the reciprocal axes of the conventional cell."], "caution": "The crystal's structure or ground state is in some doubt; see the notes after the results.", "values": {"band_gap_eV": 1.6, "gap_type": "indirect", "valence_top_at": "Γ", "conduction_bottom_at": "zone-boundary point k = (0.5, 0.5, 0)", "least_direct_gap_eV": 2.19, "least_direct_gap_at": "near k = (0.27, 0.01, 0.06)", "band_gap_with_spin_orbit_eV": 1.28, "least_direct_gap_with_spin_orbit_eV": 1.69}, "structure": {"cell": {"a": 11.272, "c": 8.706}, "sites": [["Ag", "18b", 0.0329, 0.4004, 0], ["Bi", "6a", 0, 0, 0.1533], ["S", "18b", 0.2253, 0.1202, 0.4959]], "relaxed_in": "r²SCAN", "starting_structure": "a calculated one, made by putting other elements into a structure from the Materials Project or the Crystallography Open Database and relaxing it with the learned potential PET-OMat"}, "ground_state": {"method": "r²SCAN", "program": "dft", "energy_above_hull_meV_per_atom": 16, "band_gap_eV": 1.12, "band_gap_with_spin_orbit_eV": 0.78, "magnetic_order": "none"}, "notes_on_the_results": {"notes": ["The remaining notes are on the crystal's structure and ground state.", "The crystal's relaxation moved far from the starting structure.", "Another structure of this formula, one built by analogy with a form of Ag₃SbS₃, in space group P2_1/c, lies 11 meV per atom below the crystal."]}, "run_times": {"this_property": ["HSE06 single point with band energies, 2 runs (14 atoms): 39 s (3×3×3 k-mesh, bands at 3 k-points) and 64 s (54 k-points, bands at 4 k-points) on 16 vCPUs (AMD EPYC).", "HSE06+SOC single point with band energies (14 atoms, 3×3×3 k-mesh, bands at 3 k-points): 3.5 min on 32 vCPUs (AMD EPYC).", "Together these used 2.3 vCPU-hours."]}}